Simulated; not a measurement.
{"formula": "Lu2ZrO5", "space_group": "Cmcm", "property": "spin–orbit splittings at the band edges", "method": {"name": "r²SCAN with spin–orbit coupling", "program": "dft", "known_error": "In our tests on 11 semiconductors with no atom heavier than tellurium, r²SCAN's split-off energies were typically 5% under the measured ones (in Carrier and Wei, arXiv:cond-mat/0403409), while its gaps are usually too narrow, and its spin splittings have had only one test against measurement (Sakano et al., arXiv:1205.3005)."}, "notes": ["The bands, and so the gap, were made self-consistent with spin–orbit coupling, with no atom moved.", "The crystal has an inversion, which with time reversal keeps every level twofold, so no band's spins are split.", "r²SCAN puts lutetium's filled 4f level too high, so it may form the valence top here or mix into it, where a real crystal's doesn't.", "Coordinates of k are in the reciprocal axes of the conventional cell.", "The remaining notes are on the crystal's structure and ground state.", "The gap in r²SCAN is typically 20 to 30% too narrow, by our tests."], "structure": {"cell": {"a": 4.059, "b": 10.937, "c": 10.772}, "sites": [["Lu", "8f", 0, 0.1397, 0.0641], ["Zr", "4c", 0, 0.8201, 0.25], ["O", "4c", 0, 0.2556, 0.25], ["O", "8f", 0, 0.0481, 0.6182], ["O", "8f", 0, 0.2948, 0.5828]], "relaxed_in": "r²SCAN", "starting_structure": "a calculated one, made by putting other elements into a structure from the Materials Project or the Crystallography Open Database and relaxing it with the learned potential PET-OMat"}, "values": {"r²SCAN_gap_without_the_coupling_eV": 4.54, "r²SCAN_gap_with_the_coupling_eV": 4.41, "valence_top_at": "near k = (0.33, 0, 0)", "conduction_bottom_at": "Γ", "valence_spin_splitting_meV": 0, "valence_spin_splitting_coefficient_α_eV_Å": 0, "conduction_spin_splitting_meV": 0, "conduction_spin_splitting_coefficient_α_eV_Å": 0}, "ground_state": {"method": "r²SCAN", "program": "dft", "energy_above_hull_meV_per_atom": 37, "magnetic_order": "none"}, "notes_on_the_results": {"notes": ["Without the coupling, neither edge is a threefold level that lies clear of the other bands, so no split-off energy is given."]}, "run_times": {"this_property": ["r²SCAN+SOC single point with band energies (16 atoms, 48 k-points, with a search for the band edges over many further k-points): 20 s on 16 vCPUs (AMD EPYC)."]}}